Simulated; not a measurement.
{"formula": "La10Si8N3", "space_group": "P-62m", "property": "relaxed structure and formation energy", "method": {"name": "r²SCAN", "program": "dft", "known_error": "On alloys and other crystals with few anions or none in our tests, it missed measured formation enthalpies by 0.05 eV per atom and volumes by 1.5% on average. Its competing phases and elements may have used any of our builds. Put on one zero, their energies agreed within 0.13 meV per atom in nine of ten, but about one magnetic run in fifty ended in another state."}, "notes": ["A learned potential took the relaxation's first steps, and DFT finished it. No distortion of lower symmetry was looked for, except any that an order of spins or orbitals brings, so the crystal may be unstable against one.", "The hull is built from a list of measured and predicted phases of these elements, in the same method. Most of those were relaxed by a learned potential and then loosely by DFT, which in a few left the potential's cell as it was.", "The states at the Fermi level are averaged over about 0.1 eV.", "A label such as La1 counts that element's sites, in the structure's order.", "The formation energy is relative to double hcp La, diamond Si and N₂ molecules.", "Our list of phases has no other structure of this formula, so none was compared."], "values": {"formation_energy_eV_per_atom": -1.039, "energy_above_hull_meV_per_atom": 0, "cohesive_energy_eV_per_atom": 5.37, "band_gap_eV": 0.0, "states_at_fermi_level_per_eV_per_atom": 0.28, "unenhanced_sommerfeld_coefficient_mJ_per_K2_per_mol_of_atoms": 0.67, "density_g_per_cm3": 5.47, "volume_Å3_per_atom": 23.95, "magnetic_order": "none", "dimensions_of_bonding": 3, "is_polar": false, "nearest_neighbours_Å": {"Si–Si": 2.36, "La–N": 2.4, "La–Si": 3.11}, "neighbours": {"La1": "12 Si (6 at 3.31 and 6 at 3.33 Å) and 6 La at 4.05 Å", "La2": "2 N at 2.40 Å (154° apart), 4 Si (1 at 3.11, 2 at 3.22 and 1 at 3.32 Å) and 8 La (4 at 3.66 and 4 at 3.79 Å)", "La3": "2 N at 2.44 and 3.37 Å, 6 Si (2 at 3.25 and 4 at 3.35 Å) and 8 La at 3.66 to 4.15 Å", "Si1": "9 La (3 at 3.22 and 6 at 3.35 Å) [tricapped trigonal prism]", "Si2 and Si3": "2 Si at 2.36 Å (119 to 121° apart) and 7 La at 3.11 to 3.35 Å", "N": "6 La (2 at 2.40, 2 at 2.44 and 2 at 3.37 Å)"}, "lowest_mixture_of_other_formulas": [{"formula": "LaSi", "space_group": "Cmcm", "share_of_atoms": 0.721, "formation_energy_eV_per_atom": -0.809, "structure_is_from": "the Materials Project"}, {"formula": "LaN", "space_group": "I4mm", "share_of_atoms": 0.163, "formation_energy_eV_per_atom": -1.531, "structure_is_from": "our own calculations"}, {"formula": "La5Si3N9", "space_group": "Cmce", "share_of_atoms": 0.116, "formation_energy_eV_per_atom": -1.586, "structure_is_from": "the Materials Project"}], "energy_above_that_mixture_meV_per_atom": -23}, "structure": {"cell": {"a": 11.148, "c": 4.673}, "sites": [["La", "1a", 0, 0, 0], ["La", "3g", 0.492, 0, 0.5], ["La", "6j", 0.196, 0.7768, 0], ["Si", "2d", "1/3", "2/3", 0.5], ["Si", "3g", 0.2127, 0, 0.5], ["Si", "3g", 0.7899, 0, 0.5], ["N", "3f", 0.5402, 0, 0]], "relaxed_in": "r²SCAN", "before_relaxation": {"source": "a guess, made by putting other elements into another crystal's structure, and relaxing or resizing it with learned potentials", "space_group": "P-62m", "cell": {"a": 11.152, "c": 4.647}, "sites": [["La", "1a", 0, 0, 0], ["La", "3g", 0.4909, 0, 0.5], ["La", "6j", 0.1961, 0.7744, 0], ["Si", "2d", "1/3", "2/3", 0.5], ["Si", "3g", 0.2124, 0, 0.5], ["Si", "3g", 0.7895, 0, 0.5], ["N", "3f", 0.5407, 0, 0]]}}, "notes_on_the_results": {"notes": ["The LaN in the mixture lies 12 meV per atom below a measured form, which is in space group Fm-3m (COD 1537959).", "The relaxed crystal is itself among the listed phases, one built by analogy with a form of La₁₀Si₈O₃.", "No lower state came from starting with parallel spins."]}, "run_times": {"relaxation_and_ground_state": ["The learned potential PET-MAD, first guess at the structure, which DFT may not use (21 atoms): 17 s on 4 vCPUs (AMD EPYC).", "r²SCAN single point, 2 runs (21 atoms): 31 s (128 k-points, light settings) and 37 s (20 k-points, spin-polarised) on 4 vCPUs (AMD EPYC).", "r²SCAN single point, 3 runs (21 atoms): from 18 s (128 k-points, spin-polarised, light settings) to 23 s (275 k-points) on 16 vCPUs (AMD EPYC), summing to 62 s.", "r²SCAN relaxation (21 atoms, 128 k-points, 5 steps): 25 s on 16 vCPUs (AMD EPYC).", "r²SCAN single point with band energies (21 atoms, 144 k-points, bands at 56 k-points): 37 s on 16 vCPUs (AMD EPYC).", "Together these used 39 vCPU-minutes."]}}